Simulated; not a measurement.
{"formula": "Tl2PuO2F4", "space_group": "C2/m", "property": "relaxed structure and formation energy", "method": {"name": "r²SCAN", "program": "dft", "known_error": "On compounds of Pa to Cm in our tests, with or without rVV10, it missed over 50 measured formation enthalpies by 0.07 to 0.08 eV per atom and 147 volumes by 2.2% on average."}, "notes": ["A learned potential took the relaxation's first steps, and DFT finished it. No distortion of lower symmetry was looked for, except any that an order of spins or orbitals brings, so the crystal may be unstable against one.", "The values with spin–orbit coupling rest on a further run, with no atom moved and the spins started along c. All the others leave it out. With Pa to Cm we haven't tested the coupling's effect on the formation energy against measurement, and it can differ much between functionals and between programs.", "The hull is built from a list of measured and predicted phases of these elements, in the same method. Most of those were relaxed by a learned potential and then loosely by DFT, which in a few left the potential's cell as it was.", "In our tests the cohesive energies of Th to Cm missed by up to 1 eV per atom.", "Without spin–orbit coupling, which lowers free atoms of Tl, Pb, Bi and Po, the cohesive energy is too high.", "The density takes Pu's mass number as 244.", "Our list of phases has no other structure of this formula, so none was compared.", "A partly filled 5f shell has several states in r²SCAN, and a calculation can end in one that is up to 0.1 eV per atom above the lowest, with another gap and another ranking of the magnetic orders.", "The moments on plutonium are the spins alone, without the orbital moment, which opposes the spin and is usually as large or larger. The real moments on plutonium, and their order, may be quite different, or they may vanish.", "Plutonium has no stable isotope, so this crystal is radioactive.", "r²SCAN can choose the wrong magnetic order, or give one to a crystal that really has none."], "caution": "Some of these results are doubtful; see the notes after them.", "structure": {"cell": {"a": 10.521, "b": 6.439, "c": 4.694, "beta": 90.36}, "sites": [["Tl", "4i", 0.3405, 0, 0.6808], ["Pu", "2a", 0, 0, 0], ["O", "4i", 0.1305, 0, 0.2387], ["F", "8j", 0.0975, 0.2536, 0.7719]], "relaxed_in": "r²SCAN", "before_relaxation": {"source": "a calculated one from the Alexandria database", "space_group": "C2/m", "cell": {"a": 10.775, "b": 6.462, "c": 4.895, "beta": 91.13}, "sites": [["Tl", "4i", 0.3394, 0, 0.6625], ["Pu", "2a", 0, 0, 0], ["O", "4i", 0.133, 0, 0.2313], ["F", "8j", 0.0895, 0.2509, 0.7726]]}}, "values": {"formation_energy_eV_per_atom": -2.566, "energy_above_hull_meV_per_atom": 29, "cohesive_energy_eV_per_atom": 4.41, "band_gap_eV": 1.65, "gap_is_direct": false, "least_direct_gap_eV": 1.69, "density_g_per_cm3": 7.95, "volume_Å3_per_atom": 17.66, "magnetic_order": "ferromagnetic", "kind_of_order_is_decided_in_this_method": false, "net_moment_μB_per_formula_unit": 2.0, "formation_energy_with_spin_orbit_eV_per_atom": -2.559, "band_gap_with_spin_orbit_eV": 1.57, "dimensions_of_bonding": 3, "is_polar": false, "nearest_neighbours_Å": {"Pu–O": 1.77, "Pu–F": 2.21, "Tl–F": 2.73}, "neighbours": {"Tl": "8 F (2 at 2.73 and 6 at 3.07 to 3.16 Å, the nearest two 71° apart)", "Pu": "2 O at 1.77 Å (180° apart) and 4 F at 2.21 Å [PuO₂F₄ octahedron, uneven bonds, angles 85 to 95°]", "O": "1 Pu at 1.77 Å", "F": "1 Pu at 2.21 Å and 4 Tl (1 at 2.73 and 3 at 3.07 to 3.16 Å)"}, "shortest_distances_of_other_pairs_Å": {"Tl–O": 3.02, "Tl–Tl": 3.77, "Tl–Pu": 3.89}, "lowest_mixture_of_other_formulas": [{"formula": "TlPuF5", "space_group": "P2_1/c", "share_of_atoms": 0.583, "formation_energy_eV_per_atom": -3.385, "structure_is_by_analogy": true}, {"formula": "Tl2O3", "space_group": "Ia-3", "share_of_atoms": 0.278, "formation_energy_eV_per_atom": -0.783, "structure_is_from": "the Materials Project"}, {"formula": "PuO2", "space_group": "Fm-3m", "share_of_atoms": 0.083, "formation_energy_eV_per_atom": -3.581, "structure_is_from": "the Materials Project"}, {"formula": "TlF", "space_group": "Pbcm", "share_of_atoms": 0.056, "formation_energy_eV_per_atom": -1.882, "structure_is_from": "the Materials Project"}], "energy_above_that_mixture_meV_per_atom": 29}, "notes_on_the_results": {"notes": ["The lowest orders that were compared lie within 1 meV per magnetic atom of each other, so in this method the crystal would order only below about 10 K, if at all, unless other pairs of spins couple more strongly.", "Through its 8 F, Tl shares faces with 2 Tl, edges with 6 Tl and 3 Pu, and corners with 4 Tl and 2 Pu. Through its 2 O and 4 F, Pu shares edges with 6 Tl, and corners with 4 Tl.", "The formation energy is relative to hcp Tl, distorted δ-Pu (not its usual form, antiferromagnetic in r²SCAN, unlike the real metal), O₂ molecules and F₂ molecules.", "The magnetic order is undecided, since the lowest states are too close to rank with confidence.", "The band gap is indirect, from the zone-boundary point k = (1, 0, −0.5) to a point near k = (0, 0.53, 0). Both edges of the gap belong to the majority spin. The least direct gap within one spin lies at the zone-boundary point k = (1, 0, −0.5). r²SCAN puts the filled 5f levels of plutonium too high and the empty ones too low, so the real gap may be much wider than r²SCAN's, as it was by 1.5 to 2 eV in our tests of three dioxides. Here k is in the reciprocal axes of the conventional cell."]}, "run_times": {"relaxation_and_ground_state": ["The learned potential PET-OMat, first guess at the structure, which DFT may not use (9 atoms): 9 s on 4 vCPUs (AMD EPYC).", "r²SCAN single point, 7 runs: from 14 s (9 atoms, 60 k-points, light settings) to 61 s (18 atoms, 32 k-points, spin-polarised, light settings) on 4 vCPUs (Intel Xeon), summing to 4.7 min.", "r²SCAN single point, 8 runs (spin-polarised): from 12 s (18 atoms, 32 k-points, light settings) to 59 s (18 atoms, 30 k-points, light settings) on 16 vCPUs, summing to 4.1 min.", "r²SCAN relaxation, 4 runs (spin-polarised): from 41 s (9 atoms, 240 k-points, 2 steps) to 3.2 min (18 atoms, 128 k-points, 2 steps) on 16 vCPUs, summing to 6.2 min.", "r²SCAN single point with band energies, 2 runs (9 atoms, 256 k-points, spin-polarised): 29 s (bands at 57 k-points) and 40 s (bands at 115 k-points) on 16 vCPUs (Intel Xeon).", "r²SCAN single point with band energies (9 atoms, 45 k-points, bands at 15 k-points, spin-polarised): 40 s on 4 vCPUs (Intel Xeon).", "r²SCAN+SOC single point with band energies (9 atoms, 45 k-points, bands at 15 k-points): 17 s on 16 vCPUs (AMD EPYC).", "Together these used 3.5 vCPU-hours."]}}